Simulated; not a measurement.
{"formula": "Ni21Zn2B6", "space_group": "Fm-3m", "property": "magnetic moments under pressure", "method": {"name": "r²SCAN, from cells of slightly less and more volume with the shape and atoms relaxed, at 0 K", "program": "dft", "known_error": "In our tests of r²SCAN on three strongly magnetic metals, the net moment's fall with pressure was within 12% of the measured one in two of them, but three times too small in YFe₂, and in 29 crystals whose d ln m/d ln V was 1 or more, another meta-GGA found no magnetic order in half, and typically differed by a factor of two in the rest."}, "notes": ["The remaining notes are on the crystal's structure and ground state.", "r²SCAN can give a metal moments that are too large, or that the real one lacks, and can choose the wrong order."], "structure": {"cell": {"a": 10.369}, "sites": [["Ni", "4a", 0, 0, 0], ["Ni", "32f", 0.383, 0.383, 0.383], ["Ni", "48h", 0, 0.1687, 0.1687], ["Zn", "8c", 0.25, 0.25, 0.25], ["B", "24e", 0.2742, 0, 0]], "relaxed_in": "r²SCAN", "starting_structure": "a calculated one from the Alexandria database"}, "values": {"log_moment_slope_with_log_volume": 4.5, "hydrostatic_bulk_modulus_GPa": 235}, "ground_state": {"method": "r²SCAN", "program": "dft", "energy_above_hull_meV_per_atom": 0, "magnetic_order": "antiferromagnetic"}, "notes_on_the_results": {"notes": ["With 2% less and more volume (steps of 0.02 in ln V), and the shape and atoms relaxed, in the same magnetic order, the pressure changes by +4.92 and −4.47 GPa, which is a bulk modulus of 235 GPa.", "The integral of the spin density's size, which is 0.09 μB per atom, changes by −8.78% when squeezed and by +9.23% when stretched, so d ln m/d ln V is 4.50."]}, "run_times": {"this_property": ["r²SCAN relaxation in a fixed cell, 5 runs (58 atoms, 196 k-points, spin-polarised): from 1.7 min (1 step) to 3.5 min (2 steps) on 16 vCPUs (Intel Xeon), summing to 14 min."]}}